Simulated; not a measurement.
{"formula": "Hf4C3N", "space_group": "Pm-3m", "property": "electron–phonon coupling and superconductivity", "method": {"name": "Harmonic phonons and their coupling to the electrons by linear response in PBEsol, with spin–orbit coupling, and then the isotropic Eliashberg equations, with an assumed μ* of 0.13, the conventional value (arXiv:cond-mat/9604124), which we take at the phonons' root mean square energy", "program": "dft", "known_error": "In our tests on 11 heavy superconductors it gave 0.4 to 3.4 times the measured transition temperatures, and typically 0.8 times."}, "notes": ["The mesh of phonons stands for a supercell 14 Å wide. The electrons' smearing of 0.4 eV, with which the phonons were calculated, can hide a weak charge-density wave. For the sums over the Fermi surface, the phonons and their coupling were interpolated onto a much denser mesh.", "A transition temperature of zero means that none was found down to 0.1 K.", "Our own script gets the gap at 0 K, which is Δ and not 2Δ, from the isotropic transition by Mitrović's fit, the coherence length from that gap, and the penetration depth from λ and the plasma energy, as means over directions for a crystal without defects.", "It's in PBEsol since we don't run r²SCAN's linear response with spin–orbit coupling."], "caution": "Some of these results are doubtful; see the notes after them.", "structure": {"cell": {"a": 4.612}, "sites": [["Hf", "1a", 0, 0, 0], ["Hf", "3c", 0, 0.5, 0.5], ["C", "3d", 0.5, 0, 0], ["N", "1b", 0.5, 0.5, 0.5]], "relaxed_in": "r²SCAN", "starting_structure": "a calculated one from the Alexandria database"}, "values": {"electron_phonon_coupling_lambda": 0.33, "lambda_by_the_element_that_moves": {"Hf": 0.15, "C": 0.13, "N": 0.05}, "three_lowest_branches_share_of_lambda_percent": 17, "most_strongly_coupled_share_of_the_zone_that_gives_half_of_lambda_percent": 34, "superconducting_temperature_K": 0.1, "superconducting_temperature_at_other_mu_star_K": {"0.10": 0.4, "0.16": 0}, "superconducting_temperature_anisotropic_K": 0.11, "superconducting_temperature_by_mcmillans_formula_K": 0.13, "superconducting_temperature_by_allen_and_dynes_formula_K": 0.13, "superconducting_gap_meV": 0.015, "london_penetration_depth_nm": 46, "coherence_length_nm": 8100, "sommerfeld_coefficient_with_phonon_enhancement_mJ_per_K2_per_mol_of_formula_units": 4.6, "states_of_both_spins_at_fermi_level_per_eV_per_atom": 0.18, "plasma_energy_eV": 5.0, "root_mean_square_fermi_speed_1e6_m_per_s": 0.78, "coupling_weighted_logarithmic_mean_phonon_energy_meV": 37, "coupling_weighted_root_mean_square_phonon_energy_meV": 52, "lambda_times_mean_square_phonon_energy_meV2": 890, "phonon_energy_below_which_half_of_lambda_lies_meV": 60, "highest_phonon_energy_meV": 88}, "ground_state": {"method": "r²SCAN", "program": "dft", "energy_above_hull_meV_per_atom": 2, "magnetic_order": "none"}, "notes_on_the_results": {"notes": ["The values aren't for the structure given, but for the one to which it relaxes again in PBEsol without spin–orbit coupling, where its volume is 2.0% smaller.", "The anisotropic transition temperature is from equations that let the gap vary over the Fermi surface, and follow the density of states away from the Fermi level. At a quarter of that temperature, the middle 90% of the states at the Fermi level have gaps of 0.011 to 0.019 meV, a spread of 48% of their mean. With a transition under 1 K, that spread is unsure, and isn't among the values.", "With an eighth of the points on the mesh for the Fermi surface, λ comes out within 1%, and the transition within 0.1 K. The full mesh's density of states is within 3% of the converged one. The phonons' own mesh wasn't refined. The phonons were calculated directly at none of the wavevectors that would double the primitive cell, so an instability there could be missed."]}, "run_times": {"this_property": ["PBEsol single point, 2 runs (8 atoms): 5 s (5×5×5 k-mesh) and 10 s (11×11×11 k-mesh) on 4 vCPUs (AMD EPYC).", "PBEsol relaxation (8 atoms, 500 k-points, 5 steps): 8 s on 4 vCPUs (AMD EPYC).", "PBEsol+SOC DFPT electron–phonon coupling with its ground state, Boltzmann resistivity and Eliashberg equations (8 atoms, 6×6×6 k-mesh, 3×3×3 q-mesh, 18×18×18 fine k- and q-mesh): 9.2 min on 60 vCPUs (AMD EPYC).", "Together these used 9.2 vCPU-hours."]}}